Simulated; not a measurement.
{"formula": "LaY2InC", "space_group": "P4/mmm", "property": "Bader charges", "method": {"name": "r²SCAN, with Bader's analysis of the density", "program": "our DFT code", "known_error": "In our tests on over 100 crystals, our DFT code's and VASP's mean charges of an element differed by 0.01 e in the median, and by about 0.3 e at most, in perchlorates, where our DFT code's match a calculation with all the electrons."}, "notes": ["A Bader charge is not an oxidation state: in a salt it's usually smaller, and in an alloy it also counts how the atoms share the space.", "Our own script averages the atoms' charges, and gives any maximum of the density on a bond between two like atoms of a non-metal or metalloid to those atoms.", "Electrons between the atoms, as in an electride, count as an atom's unless the density has a maximum there."], "structure": {"cell": {"a": 4.97, "c": 5.2}, "sites": [["La", "1a", 0, 0, 0], ["Y", "2e", 0, 0.5, 0.5], ["In", "1c", 0.5, 0.5, 0], ["C", "1b", 0, 0, 0.5]], "relaxed_in": "r²SCAN", "starting_structure": "a calculated one from the Alexandria database"}, "values": {"mean_charges_e": {"La": 1.36, "Y": 1.58, "In": -2.24, "C": -2.28}, "mean_basin_volumes_Å3": {"La": 24.0, "Y": 18.4, "In": 47.9, "C": 19.8}}, "ground_state": {"method": "r²SCAN", "program": "our DFT code", "energy_above_hull_meV_per_atom": 46, "magnetic_order": "none"}, "run_times": {"this_property": ["Our DFT code, r²SCAN single point with Bader charges (5 atoms, 686 k-points): 13 s on 4 vCPUs (AMD EPYC)."]}}